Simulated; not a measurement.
{"material": "HfO2 with Er on 6.25% of the cation sites and compensating vacancies on 1.56% of the O sites, as a (001) film at 0% biaxial strain", "series": ["HfO2 with 2 X on cation sites and 1 anion vacancy, in a cell of 32 formula units, as a (001) film at 0% strain: the element X changes", "Fluorite oxides with 2 Er on cation sites and 1 anion vacancy, in a cell of 32 formula units, as a (001) film at 0% strain: the host changes", "HfO2 with 2 Er on cation sites and 1 anion vacancy, in a cell of 32 formula units, as a (001) film: the strain changes"], "method": "Plane-wave PAW DFT in our DFT code, with static nuclei, in a neutral periodic cell of 32 formula units, Hf30Er2O63. Structures were searched with the learned potential PET-MAD, which also proposed the steps, and relaxed on r²SCAN+rVV10's forces at the k-point (¼, ¼, ¼). Values in r²SCAN, PBEsol and LDA are each relaxed again in that functional, on its own lattice, and HSE06's are single points on the r²SCAN+rVV10 structures. Energies, gaps and charges are taken on four k-points that include Γ, after a search for lower electronic states, which also tries spin in the main method, and in the others if the gap is narrow. A gap is between the last filled and the first empty level there, a defect's included. The smooth cutoff is centred at 570 eV, or 510 eV in HSE06. The film is a bulk cell with no surfaces, whose plane is held at this strain from the same composition's stress-free polar phase (positive is tensile). It can stretch and shear out of that plane. The polar phase's long axis is a, its polar and spacer layers alternate along b, and its polar axis is c. Space groups are those of the pure oxides. Each phase was tested for a plateau by relaxing its atoms further, towards 0.001 eV/Å, and then its cell if they moved, and any fall of over 0.5 meV per formula unit was kept. The cations are in one fixed quasi-random arrangement. The 4f shell of Er is held in the core. Coordinations are Hoppe's effective ones, with their weighted bond lengths. PET-MAD tried each compensating vacancy or guest anion on each site in turn, separately in each stress-free phase. The search for the tetragonal phase leans against forms in which Hf and Zr lose their eighth bond, and of two searches for a sevenfold phase, one that keeps it whole is preferred to one that half collapses. Each rival phase is clamped to the same plane, in the lowest of the orientations that fit it best. The polar phase has the film's named orientation, and is listed again in its own lowest one, which is the fair match for its rivals. Lattices are in the first one's axes. The orientations that are tried follow the pure phase's shape and symmetry, so with dopants or vacancies an untried one can lie lower. The other methods keep the main one's orientations, which needn't be their lowest, as the functionals differ in how far they favour a denser one. A phase that wasn't found may last in an orientation that fits less well. Two cells' levels are lined up by the mean electrostatic potential at their O atoms. There is no vibrational, surface or interface energy.", "known_errors": ["The checks against measurements give mean differences, for r²SCAN+rVV10 unless another method is named. Our marks were set beforehand. A value's is in brackets, and changes between compositions or stresses have to be within 50% of their size, with 80% going the right way.", "The polar phase's lattice constants, against measured ones of HfO2 with Ce, Y or Zr and of ZrO2: 0.6% off on 16 values (mark 1%). This met our marks.", "The HSE06 gap, against a film of Hf0.5Zr0.5O2: 6% too high on 1 value (mark 10%). This met our marks.", "The tetragonal phase's energy over the monoclinic's at 0 K, against the heats of that change in hot HfO2 and ZrO2: 28% too high on 2 values (mark 30%); the change is 98% off. This missed our marks.", "Whether the dopants with which one lab found a high remanent polarisation (Y, La, Sr, Ba, Nd, Sm and Er) favour polar over monoclinic HfO2, at 6.25%, more than those with a low one (Al, Ga, In, Mg, Co and Ni): 42 of 42 pairs go the right way. This met our marks. The order within either group wasn't tested.", "Which way HfO2's phases move with more Y, Sr, Ba, Mg or Ce, against experiment: 5 of 6 go the right way. This met our marks. The wrong one is Mg's.", "Other dopants weren't checked, nor the effects of vacancies or strain.", "VASP's r²SCAN+rVV10 differs by 6% on 23 energies (of 36 meV per formula unit on average).", "In undoped crystals, on 33 energies (of 47 meV per formula unit on average), the differences from the RPA are 6% for r²SCAN+rVV10, 33% for r²SCAN, 13% for PBEsol, 35% for LDA and 50% for HSE06.", "A doped cell's stress-free phases are searched twice, the second time harder. So a lower form may remain.", "Another quasi-random arrangement of the dopants changed 84 energies between phases by 24% on average, and 28 meV per formula unit at most."], "doubts": ["Some of these results are doubtful; see the notes after them."], "energy_over_the_polar_phase_meV_per_formula_unit": {"monoclinic (P2₁/c)": {"r²SCAN+rVV10": -26.1, "r²SCAN": -41.6, "PBEsol": -42.3, "LDA": -31.4, "HSE06": -46.7, "methods_agree_on_the_sign": "yes"}, "antipolar orthorhombic (Pbca)": {"r²SCAN+rVV10": -15.5, "r²SCAN": -12.6, "PBEsol": -11.1, "LDA": -10.8, "HSE06": -10.9, "methods_agree_on_the_sign": "yes"}, "tetragonal (P4₂/nmc)": {"r²SCAN+rVV10": 48.3, "r²SCAN": 46.7, "PBEsol": 44.5, "LDA": 40.5, "HSE06": 43.5, "methods_agree_on_the_sign": "yes"}, "best-oriented polar": {"r²SCAN+rVV10": 0.0, "r²SCAN": 0.0, "PBEsol": 0.0, "LDA": 0.0, "HSE06": 0.0, "methods_agree_on_the_sign": "too close to tell"}}, "lowest_of_these": {"r²SCAN+rVV10": "monoclinic", "r²SCAN": "monoclinic", "PBEsol": "monoclinic", "LDA": "monoclinic", "HSE06": "monoclinic"}, "changes": {"from": "HfO2 with Er on 6.25% of the cation sites and compensating vacancies on 1.56% of the O sites, stress-free", "the monoclinic (P2₁/c) phase's energy over that of the polar phase in the film's named orientation, in meV per formula unit": {"r²SCAN+rVV10": 8.9, "r²SCAN": 11.6, "PBEsol": 9.3, "LDA": 8.0, "HSE06": 16.2, "methods_agree_on_the_sign": "yes"}, "the antipolar orthorhombic (Pbca) phase's energy over that of the polar phase in the film's named orientation, in meV per formula unit": {"r²SCAN+rVV10": -0.2, "r²SCAN": -0.1, "PBEsol": -0.2, "LDA": -0.2, "HSE06": -1.4, "methods_agree_on_the_sign": "too close to tell"}, "the tetragonal (P4₂/nmc) phase's energy over that of the polar phase in the film's named orientation, in meV per formula unit": {"r²SCAN+rVV10": 6.9, "r²SCAN": 3.1, "PBEsol": 6.1, "LDA": 13.7, "HSE06": 3.8, "methods_agree_on_the_sign": "yes", "note": "The other case's record lists a doubt on this."}, "the polar phase's gap, in eV": {"r²SCAN+rVV10": 0.0, "r²SCAN": 0.0, "PBEsol": 0.0, "LDA": 0.0, "HSE06": 0.0, "methods_agree_on_the_sign": "too close to tell"}, "the polar phase's last filled and first empty levels, in eV": {"HSE06": [0.0, 0.0]}}, "phases": {"polar orthorhombic (Pca2₁)": {"search": "PET-MAD relaxed 17 starts, of which 17 kept this phase, and r²SCAN+rVV10 refined 1.", "r²SCAN+rVV10": {"a_b_c_A": [5.244, 5.032, 5.071], "angles_deg": [89.7, 89.9, 90.0], "volume_per_cation_site_A3": 33.45, "by_element": {"Er": {"coordination": 6.4, "bond_A": 2.245, "bader_charge_e": 2.2}, "Hf": {"coordination": 6.7, "bond_A": 2.129, "bader_charge_e": 2.73}, "O": {"coordination": 3.4, "bond_A": 2.133, "bader_charge_e": -1.37}}, "mean_anion_shifts_from_fluorite_A": {"tetragonal_along_a": 0.342, "polar_along_c": 0.273, "antipolar_along_c": 0.273}, "mean_stress_in_the_plane_GPa": 0.0, "rms_shift_from_the_pure_phase_A": 0.09}, "r²SCAN": {"a_b_c_A": [5.26, 5.044, 5.087], "angles_deg": [89.7, 89.9, 90.0]}, "PBEsol": {"a_b_c_A": [5.24, 5.032, 5.07], "angles_deg": [89.7, 89.9, 90.0]}, "LDA": {"a_b_c_A": [5.193, 4.991, 5.025], "angles_deg": [89.7, 89.9, 90.0]}, "gap_eV": {"r²SCAN+rVV10": 3.81, "r²SCAN": 3.9, "PBEsol": 3.41, "LDA": 3.37, "HSE06": 4.93}, "lowest_sites_found": [{"what": "anion vacancy", "bonded_sites": ["Er", "Hf", "Hf"], "nearest_dopant_A": 2.0}]}, "monoclinic (P2₁/c)": {"search": "PET-MAD relaxed 20 starts, of which 20 kept this phase, and r²SCAN+rVV10 refined 4.", "r²SCAN+rVV10": {"a_b_c_A": [5.244, 5.032, 5.275], "angles_deg": [98.6, 90.1, 90.0], "volume_per_cation_site_A3": 34.41, "by_element": {"Er": {"coordination": 6.8, "bond_A": 2.252, "bader_charge_e": 2.2}, "Hf": {"coordination": 6.6, "bond_A": 2.121, "bader_charge_e": 2.72}, "O": {"coordination": 3.4, "bond_A": 2.127, "bader_charge_e": -1.36}}, "mean_stress_in_the_plane_GPa": -1.1}, "r²SCAN": {"a_b_c_A": [5.26, 5.044, 5.304], "angles_deg": [98.7, 90.1, 90.0]}, "PBEsol": {"a_b_c_A": [5.24, 5.032, 5.287], "angles_deg": [98.9, 90.1, 90.0]}, "LDA": {"a_b_c_A": [5.193, 4.991, 5.233], "angles_deg": [98.9, 90.1, 90.0]}, "gap_eV": {"r²SCAN+rVV10": 4.23, "r²SCAN": 4.32, "PBEsol": 3.79, "LDA": 3.72, "HSE06": 5.37}, "last_filled_and_first_empty_levels'_shifts_from_the_polar_phase_eV": {"HSE06": [-0.06, 0.38]}, "lowest_sites_found": [{"what": "anion vacancy", "bonded_sites": ["Hf", "Hf", "Hf"], "nearest_dopant_A": 3.5}]}, "antipolar orthorhombic (Pbca)": {"search": "PET-MAD relaxed 18 starts, of which 18 kept this phase, and r²SCAN+rVV10 refined 2.", "r²SCAN+rVV10": {"a_b_c_A": [5.244, 5.032, 5.06], "angles_deg": [89.6, 90.4, 90.0], "volume_per_cation_site_A3": 33.37, "by_element": {"Er": {"coordination": 6.9, "bond_A": 2.277, "bader_charge_e": 2.22}, "Hf": {"coordination": 6.7, "bond_A": 2.129, "bader_charge_e": 2.73}, "O": {"coordination": 3.4, "bond_A": 2.134, "bader_charge_e": -1.37}}, "mean_stress_in_the_plane_GPa": 1.0}, "r²SCAN": {"a_b_c_A": [5.26, 5.044, 5.075], "angles_deg": [89.6, 90.4, 90.0]}, "PBEsol": {"a_b_c_A": [5.24, 5.032, 5.058], "angles_deg": [89.6, 90.4, 90.0]}, "LDA": {"a_b_c_A": [5.193, 4.991, 5.013], "angles_deg": [89.6, 90.4, 90.0]}, "gap_eV": {"r²SCAN+rVV10": 4.41, "r²SCAN": 4.48, "PBEsol": 3.91, "LDA": 3.88, "HSE06": 5.52}, "last_filled_and_first_empty_levels'_shifts_from_the_polar_phase_eV": {"HSE06": [-0.12, 0.46]}, "lowest_sites_found": [{"what": "anion vacancy", "bonded_sites": ["Hf", "Hf", "Hf", "Hf"], "nearest_dopant_A": 4.1}]}, "tetragonal (P4₂/nmc)": {"search": "PET-MAD relaxed 17 starts, of which 17 kept this phase, and r²SCAN+rVV10 refined 1.", "r²SCAN+rVV10": {"a_b_c_A": [5.244, 5.032, 5.079], "angles_deg": [91.3, 89.1, 90.0], "volume_per_cation_site_A3": 33.49, "by_element": {"Er": {"coordination": 7.4, "bond_A": 2.307, "bader_charge_e": 2.23}, "Hf": {"coordination": 6.5, "bond_A": 2.129, "bader_charge_e": 2.73}, "O": {"coordination": 3.3, "bond_A": 2.138, "bader_charge_e": -1.37}}, "mean_stress_in_the_plane_GPa": 1.0, "rms_shift_from_the_pure_phase_A": 0.24, "share_of_Hf_and_Zr_with_eight_bonds_of_those_that_vacancies_allow": 0.42}, "r²SCAN": {"a_b_c_A": [5.26, 5.044, 5.1], "angles_deg": [91.6, 88.2, 90.0]}, "PBEsol": {"a_b_c_A": [5.24, 5.032, 5.077], "angles_deg": [91.3, 89.0, 90.0]}, "LDA": {"a_b_c_A": [5.193, 4.991, 5.03], "angles_deg": [91.3, 89.1, 90.0]}, "gap_eV": {"r²SCAN+rVV10": 4.96, "r²SCAN": 4.92, "PBEsol": 4.41, "LDA": 4.41, "HSE06": 6.11}, "last_filled_and_first_empty_levels'_shifts_from_the_polar_phase_eV": {"HSE06": [-0.08, 1.09]}, "lowest_sites_found": [{"what": "anion vacancy", "bonded_sites": ["Hf", "Hf", "Hf", "Hf"], "nearest_dopant_A": 4.1}]}, "non-polar orthorhombic (Pbcn)": {"search": "PET-MAD relaxed 19 starts, of which 16 kept this phase, and r²SCAN+rVV10 refined 1.", "not_found": "In r²SCAN+rVV10 it relaxed to a structure nearer to the monoclinic phase. It ended 0.12 Å rms from the pure monoclinic phase, with 0 atoms over 0.7 Å from its sites, and 17% of the way to the tetragonal phase. That end lies at +0.3 meV per formula unit from the polar phase."}, "best-oriented polar": {"search": "PET-MAD relaxed 18 starts, of which 18 kept this phase, and r²SCAN+rVV10 refined 2.", "r²SCAN+rVV10": {"a_b_c_A": [5.244, 5.032, 5.071], "angles_deg": [89.7, 89.9, 90.0], "volume_per_cation_site_A3": 33.45, "by_element": {"Er": {"coordination": 6.4, "bond_A": 2.245, "bader_charge_e": 2.2}, "Hf": {"coordination": 6.7, "bond_A": 2.129, "bader_charge_e": 2.73}, "O": {"coordination": 3.4, "bond_A": 2.133, "bader_charge_e": -1.37}}, "mean_stress_in_the_plane_GPa": 0.0}, "r²SCAN": {"a_b_c_A": [5.26, 5.044, 5.087], "angles_deg": [89.7, 89.9, 90.0]}, "PBEsol": {"a_b_c_A": [5.24, 5.032, 5.07], "angles_deg": [89.7, 89.9, 90.0]}, "LDA": {"a_b_c_A": [5.193, 4.991, 5.025], "angles_deg": [89.7, 89.9, 90.0]}, "gap_eV": {"r²SCAN+rVV10": 3.81, "r²SCAN": 3.9, "PBEsol": 3.41, "LDA": 3.37, "HSE06": 4.93}, "last_filled_and_first_empty_levels'_shifts_from_the_polar_phase_eV": {"HSE06": [0.0, 0.0]}}}, "r²SCAN+rVV10_structure_of_the_polar_phase": {"cell_A": [[10.487, 0.0, 0.0], [0.0, 10.064, 0.0], [0.011, 0.052, 10.143]], "fractional_positions": {"Er": "0.0124 0.0050 0.0023; 0.2333 0.5151 0.2573", "Hf": "0.0158 0.0093 0.4985; 0.9822 0.2440 0.2500; 0.9812 0.2416 0.7502; 0.0162 0.5093 0.0005; 0.0155 0.5093 0.5030; 0.9839 0.7420 0.2495; 0.9824 0.7395 0.7497; 0.2340 0.0127 0.2531; 0.2318 0.0052 0.7459; 0.2598 0.2315 0.9816; 0.2648 0.2405 0.5022; 0.2334 0.5088 0.7499; 0.2661 0.7420 0.9984; 0.2663 0.7445 0.5023; 0.5165 0.0081 0.0026; 0.5174 0.0062 0.5033; 0.5012 0.2356 0.2584; 0.4851 0.2411 0.7512; 0.5142 0.5099 0.9966; 0.5136 0.5122 0.4968; 0.4837 0.7441 0.2488; 0.4838 0.7410 0.7501; 0.7395 0.0072 0.2502; 0.7338 0.0082 0.7517; 0.7661 0.2431 0.0003; 0.7682 0.2422 0.5019; 0.7321 0.5118 0.2495; 0.7319 0.5086 0.7479; 0.7672 0.7383 0.9962; 0.7667 0.7422 0.5000", "O": "0.1424 0.1538 0.1271; 0.1174 0.1492 0.3747; 0.1311 0.1444 0.6224; 0.1215 0.1486 0.8664; 0.0681 0.4063 0.1764; 0.1776 0.4086 0.4446; 0.0637 0.4126 0.6870; 0.1873 0.4117 0.9373; 0.1264 0.6562 0.1218; 0.1150 0.6494 0.3788; 0.1338 0.6447 0.6256; 0.1168 0.6411 0.8731; 0.0693 0.9147 0.1994; 0.1880 0.9170 0.4365; 0.0654 0.9087 0.6786; 0.1890 0.9059 0.9216; 0.3845 0.1384 0.1256; 0.3717 0.1088 0.3749; 0.3847 0.1074 0.6243; 0.3680 0.0987 0.8728; 0.4184 0.3528 0.4065; 0.3156 0.3376 0.6817; 0.4281 0.3411 0.9301; 0.3854 0.6092 0.1228; 0.3720 0.6179 0.3803; 0.3822 0.6039 0.6263; 0.3665 0.6064 0.8738; 0.3209 0.8507 0.1736; 0.4338 0.8454 0.4283; 0.3193 0.8398 0.6787; 0.4381 0.8387 0.9305; 0.6375 0.1435 0.1279; 0.6217 0.1425 0.3801; 0.6345 0.1454 0.6281; 0.6131 0.1445 0.8787; 0.5535 0.4090 0.1756; 0.6746 0.4050 0.4243; 0.5642 0.4082 0.6745; 0.6794 0.4088 0.9266; 0.6321 0.6445 0.1242; 0.6169 0.6461 0.3738; 0.6310 0.6441 0.6226; 0.6178 0.6450 0.8727; 0.5666 0.9156 0.1836; 0.6846 0.9098 0.4304; 0.5664 0.9100 0.6809; 0.6827 0.9118 0.9331; 0.8798 0.1136 0.1311; 0.8676 0.1058 0.3778; 0.8834 0.1051 0.6252; 0.8599 0.1120 0.8719; 0.8123 0.3449 0.1803; 0.9299 0.3428 0.4294; 0.8159 0.3418 0.6778; 0.9346 0.3387 0.9319; 0.8809 0.6048 0.1241; 0.8647 0.6053 0.3737; 0.8811 0.6057 0.6244; 0.8652 0.5975 0.8731; 0.8194 0.8422 0.1747; 0.9330 0.8397 0.4316; 0.8143 0.8395 0.6799; 0.9292 0.8281 0.9237"}}, "notes_on_the_results": {"doubts": ["The cell that is listed as tetragonal is so only on average. It has distorted with the cell's own period, and only 42% of the Hf and Zr that could have eight bonds keep them. An undistorted tetragonal phase would lie higher."]}, "run_times": ["one phase's search with PET-MAD, and its r²SCAN+rVV10 relaxations in our DFT code, 10 runs (95 atoms): 654 to 3,794 s each on 4 vCPUs (AMD EPYC).", "tighter r²SCAN+rVV10 relaxations of the phases in our DFT code, 6 runs (95 atoms): 70 to 141 s each on 8 vCPUs (AMD EPYC 9755, Intel Xeon, Intel Xeon 6975P-C).", "one phase's r²SCAN+rVV10 relaxations in our DFT code as a clamped film, with starts and steps from PET-MAD, 6 runs (95 atoms): 138 to 581 s each on 8 vCPUs (AMD EPYC, AMD EPYC 9755, Intel Xeon).", "r²SCAN+rVV10 single points in our DFT code, with a search for lower electronic states and Bader charges (95 atoms): 3,084 s on 8 vCPUs (AMD EPYC 9755).", "the phases, bands and saddle relaxed again in r²SCAN, in our DFT code, with steps from PET-MAD (95 atoms): 4,169 s on 8 vCPUs (AMD EPYC 9755).", "tighter r²SCAN relaxations of the phases in our DFT code (95 atoms): 405 s on 8 vCPUs (AMD EPYC 9755).", "r²SCAN single points in our DFT code, with a search for lower electronic states (95 atoms): 1,114 s on 8 vCPUs (AMD EPYC 9755).", "the phases, bands and saddle relaxed again in PBEsol, in our DFT code, with steps from PET-MAD (95 atoms): 5,182 s on 8 vCPUs (AMD EPYC 9755).", "tighter PBEsol relaxations of the phases in our DFT code (95 atoms): 366 s on 8 vCPUs (AMD EPYC 9755).", "PBEsol single points in our DFT code, with a search for lower electronic states (95 atoms): 780 s on 8 vCPUs (AMD EPYC 9755).", "the phases, bands and saddle relaxed again in LDA, in our DFT code, with steps from PET-MAD (95 atoms): 3,926 s on 8 vCPUs (AMD EPYC 9755).", "tighter LDA relaxations of the phases in our DFT code (95 atoms): 286 s on 8 vCPUs (AMD EPYC 9755).", "LDA single points in our DFT code, with a search for lower electronic states (95 atoms): 761 s on 8 vCPUs (AMD EPYC 9755).", "HSE06 single points in our DFT code, with a search for lower electronic states (95 atoms): 79 s on one H100."]}